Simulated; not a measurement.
{"formula": "CaPd4InSn2", "space_group": "R-3m", "property": "optical response and colour of a metal", "method": {"name": "r²SCAN", "program": "dft", "known_error": "In our tests on 21 metals, its reflectance near 633 nm missed the measured one by 4 percentage points in the median, but by 19 to 28 in copper, TiN and AuAl₂, and in an earlier test by 38 in VN."}, "notes": ["The spectrum is that of independent particles, without local fields or spin–orbit coupling. The free electrons' damping isn't calculated, but taken as 0.1 eV. The transitions between bands are smeared by 0.1 eV, and their lifetimes, which would smooth peaks and dips, are left out.", "A reflectance is a flat surface's at normal incidence, and the colour is that of its mirror reflection in daylight. They and ε are means over polarisations. The film is free-standing and has that mean ε, and the sunlight is AM1.5G. The sphere is far smaller than the wavelength, and a value for a range is a mean over photon energy.", "The lowest plasmon is taken as the first energy at which ε₁ rises through zero with an ε₂ under 2, or under 5 if that zero is sharp. The strongest peak of energy loss can lie far higher. Over 8 eV ε₁ often grazes zero, so the plasmon can be many eV wide, and another zero could have counted. Its energy hasn't been tested against measurement."], "values": {"unscreened_plasma_energy_of_free_electrons_eV": 5.92, "least_unscreened_plasma_energy_over_polarisations_eV": 5.22, "polarisation_of_plasmon_and_onset": "across c", "lowest_plasmon_eV": 12.17, "interband_onset_eV": null, "reflectance_percent": {"450 nm": 42, "550 nm": 45, "633 nm": 52, "650 nm": 53}, "permittivity_at_633_nm": {"ε1": -4.0, "ε2": 10}, "interband_ε2": {"0.5 eV": 63, "0.75 eV": 25, "1 eV": 13, "1.25 eV": 13, "1.5 eV": 13, "2 eV": 9.5, "3 eV": 11, "5 eV": 6.9}, "plasmonic_quality_−ε1/ε2_at_633_nm": 0.39, "colour_CIELAB": {"L*": 73, "a*": 3, "b*": 3, "C*": 4}, "sunlight_absorbed_by_an_opaque_piece_percent": 37, "daylight_through_a_10_nm_film_percent": 39, "width_of_hyperbolic_range_eV": 0.0, "absorption_of_a_small_sphere_in_water_um2_per_um3": {"400 to 700 nm": 23, "700 to 1350 nm": 7.0}, "mean_interband_ε2_from_800_to_2500_nm": 21}, "structure": {"cell": {"a": 4.677, "c": 23.615}, "sites": [["Ca", "3a", 0, 0, 0], ["Pd", "6c", 0, 0, 0.131], ["Pd", "6c", 0, 0, 0.3874], ["In", "3b", 0, 0, 0.5], ["Sn", "6c", 0, 0, 0.2527]], "relaxed_in": "r²SCAN", "starting_structure": "a calculated one from the Alexandria database"}, "ground_state": {"method": "r²SCAN", "program": "dft", "energy_above_hull_meV_per_atom": 69, "magnetic_order": "none"}, "notes_on_the_results": {"notes": ["The free electrons' plasma energy is 5.92 eV (6.2 across c and 5.2 along c). The plasmon is given for light polarised across c, where the crystal conducts best. That polarisation's ε₁ first rises through zero at 2.24 eV, but with an ε₂ of 9.6 that is too damped to count as a plasmon. The lowest zero that is sharp, or has little loss, is the plasmon at 12.17 eV.", "For light polarised across c, the ε₂ of the transitions between bands is already over 1 at 0.3 eV, the lowest energy that is looked at, so no onset is given. A clear window, in which it stays under 1 just above the plasmon, is looked for only where the plasmon lies under 5 eV.", "At 633 nm, by axis, ε is −2.7 + 9.0i across c and −6.6 + 12i along c. Depending on the polarisation, it reflects 48% across c and 59% along c, a contrast of 11 points.", "The absorption of a small sphere of it in water has no strong, clear peak between 0.5 and 5 eV, but rises to 60 μm² per μm³ by 5 eV. The sphere's plasmon needs ε₁ near −3.5 and a small ε₂.", "From 2.24 eV to 3.16 eV, ε₁ is negative for one polarisation and positive for another, and that is the widest of several such stretches. But to count as hyperbolic it has to be larger in size than ε₂ in both, and no such range is 0.05 eV wide. Within that stretch it comes nearest at 2.80 eV, where ε is 1.7 + 11i across c and −1.7 + 8.4i along c."]}, "run_times": {"this_property": ["r²SCAN single point with independent-particle optics (8 atoms, 500 k-points, 132 bands, k·p interpolation between the k-points): 99 s on 4 vCPUs (AMD EPYC)."]}}